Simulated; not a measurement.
{"material": "amorphous Dy₀.₇Ga₀.₃O₁.₅ on 4H-SiC", "family": "amorphous insulators on GaN and silicon carbide", "design": {"channel": "4H-SiC", "host": "Dy", "guest": "Ga", "share": 0.3, "nitrogen": 0}, "what": "one cell of amorphous Dy₀.₇Ga₀.₃O₁.₅", "formula": "Dy28Ga12O60", "method": "Quenched from the melt with the learned potential PET-MAD, which also gave the vibrations, and relaxed with its cell in r²SCAN (our DFT code). The gap with vibrations is from one snapshot, so its difference from the gap at rest is noisy. A gap is at Γ. It passes over one filled level for every 20 anions, and up to as many empty ones that are spread over fewer than ten atoms. The optical permittivity is from r²SCAN in VASP.", "check_against_measurements": {"summary": "Barriers for holes were compared with 18 photoemission values from three groups, mostly of simple oxides on GaN. A change of insulator within one group's values was 0.63 eV off, against 1.03 eV for predicting no change, but among the metal oxides alone it was hardly better than predicting no change. Barriers for electrons failed the same check (1.6 eV off, no better than no change), and oxynitrides, the interface's own dipole and the other properties are unchecked.", "properties": {"barrier for holes": {"bar": "missed, with an error in a change of 0.63 eV, where 0.5 was allowed and predicting no change gives 1.03", "least_change_taken_as_resolved": "0.65 eV"}}, "failed": {"barrier for electrons": "an error in a change of 1.63 eV, against a bar of 0.50 and 1.60 for predicting no change"}}, "known_limit": "Against 12 measured cases on GaN and SiC, ten of this method's conduction edges were within about 0.8 eV, as often high as low. MgO's was about 3 eV too low, and that of an oxide of Al and Ti 1.5 eV too high. So a change in the barrier for electrons between insulators was no better than predicting none. Where our DFT code holds a lanthanide's 4f shell in the core, it uses pslibrary's PAW files with an added f projector. That projector was set by agreement with VASP, so a repeat in VASP isn't wholly independent.", "caveats": ["The learned potential treated Dy as Y. DFT has Dy with its 4f shell in the core, so the edges leave out any 4f levels.", "By our own rule, a cell is partly crystallised if its cations' strongest Bragg peak is over half a perfect crystal's. Glassy ones have 0.15 to 0.4 of it, and some lie between.", "The hybrid's gaps of these glasses can miss those of real films by about 2 eV either way. Silica's is 9.9 eV against a measured 8.9 (Afanas'ev and Stesmans, 2000), and MgO's barriers on GaN are 2.3 eV for holes and 0.1 for electrons, against a measured 1.2 and 2.8 (Supardan and colleagues, 2019)."], "quench_ps": 14.4, "partly_crystallised": false, "density_g_cm3": 7.376, "optical_permittivity_zz": 3.698, "gap_ev": {"r2scan": 3.571, "hse06": 4.622, "dielectric_dependent_pbe0": 5.546, "dielectric_dependent_pbe0_with_vibrations": 5.132}, "cations": {"Dy": {"anions_around": 6.214, "median_bond_angstrom": 2.289}, "Ga": {"anions_around": 4.167, "median_bond_angstrom": 1.873}}, "largest_force_left_ev_angstrom": 0.024, "structure_from_learned_potential": {"lattice_angstrom": [[11.315, 0.0, 0.0], [0.0, 11.315, 0.0], [0.0, 0.0, 11.315]], "sites_fractional": [["Dy", 0.064, 0.7995, 0.305], ["Dy", 0.7529, 0.7937, 0.7731], ["Dy", 0.8057, 0.6989, 0.4938], ["Ga", 0.0759, 0.6755, 0.0388], ["Dy", 0.4884, 0.3606, 0.104], ["O", 0.1826, 0.1894, 0.2004], ["O", 0.0735, 0.8141, 0.9543], ["Dy", 0.0488, 0.1084, 0.3134], ["O", 0.9381, 0.1859, 0.1661], ["O", 0.187, 0.7413, 0.4456], ["O", 0.3479, 0.2663, 0.0041], ["O", 0.8448, 0.3959, 0.1017], ["O", 0.3042, 0.0351, 0.9064], ["Dy", 0.258, 0.9178, 0.5207], ["O", 0.9221, 0.7965, 0.643], ["O", 0.1743, 0.7058, 0.1746], ["O", 0.9783, 0.5503, 0.7647], ["O", 0.9187, 0.6342, 0.0684], ["Ga", 0.7645, 0.6091, 0.0094], ["O", 0.339, 0.0329, 0.3772], ["Ga", 0.9731, 0.1914, 0.0043], ["O", 0.0673, 0.4702, 0.2736], ["Dy", 0.7869, 0.9362, 0.2936], ["O", 0.7551, 0.8846, 0.4836], ["Dy", 0.5267, 0.6834, 0.559], ["O", 0.6543, 0.2624, 0.1925], ["Dy", 0.1427, 0.9589, 0.8215], ["Dy", 0.1074, 0.4424, 0.8416], ["O", 0.8296, 0.8972, 0.9356], ["O", 0.4485, 0.8512, 0.4884], ["O", 0.7063, 0.6293, 0.6598], ["O", 0.0767, 0.3109, 0.9766], ["O", 0.4424, 0.2044, 0.2352], ["Ga", 0.7607, 0.3498, 0.9735], ["O", 0.4035, 0.5619, 0.476], ["Dy", 0.6816, 0.152, 0.8084], ["Dy", 0.5586, 0.4841, 0.8254], ["Ga", 0.1354, 0.1721, 0.6269], ["O", 0.6906, 0.5648, 0.154], ["O", 0.3737, 0.766, 0.9123], ["Dy", 0.1691, 0.3726, 0.1368], ["O", 0.6023, 0.0122, 0.3428], ["O", 0.2148, 0.5733, 0.7401], ["O", 0.6624, 0.3294, 0.6668], ["O", 0.4368, 0.3571, 0.739], ["Dy", 0.0214, 0.3915, 0.4581], ["Dy", 0.445, 0.9309, 0.8056], ["Dy", 0.8262, 0.4705, 0.6868], ["O", 0.7528, 0.0791, 0.6397], ["O", 0.2481, 0.8205, 0.7036], ["Dy", 0.8818, 0.5349, 0.2396], ["O", 0.0731, 0.9517, 0.433], ["O", 0.5977, 0.9979, 0.8877], ["Dy", 0.347, 0.6339, 0.0653], ["O", 0.4988, 0.1212, 0.7132], ["O", 0.6448, 0.6375, 0.4052], ["O", 0.7571, 0.4918, 0.888], ["O", 0.6736, 0.7167, 0.9319], ["O", 0.4445, 0.6049, 0.7166], ["Dy", 0.6549, 0.8965, 0.0352], ["Dy", 0.3211, 0.4552, 0.6106], ["Ga", 0.5127, 0.2621, 0.617], ["O", 0.8402, 0.2219, 0.9107], ["O", 0.0456, 0.0513, 0.9701], ["O", 0.4795, 0.9925, 0.1271], ["O", 0.5702, 0.183, 0.4806], ["Dy", 0.7669, 0.2363, 0.5021], ["Ga", 0.9619, 0.9204, 0.0244], ["Dy", 0.0745, 0.6523, 0.6202], ["Ga", 0.3193, 0.6903, 0.7802], ["O", 0.607, 0.3069, 0.9379], ["O", 0.1708, 0.5482, 0.996], ["O", 0.584, 0.8489, 0.6888], ["O", 0.3316, 0.4672, 0.1902], ["O", 0.1863, 0.3026, 0.7193], ["O", 0.8943, 0.7194, 0.3222], ["O", 0.3749, 0.2861, 0.5142], ["O", 0.0316, 0.0633, 0.6965], ["O", 0.8641, 0.0939, 0.4011], ["Dy", 0.9154, 0.983, 0.5666], ["Dy", 0.2672, 0.5825, 0.3495], ["Dy", 0.3362, 0.2076, 0.8117], ["Ga", 0.5897, 0.1093, 0.2055], ["O", 0.7264, 0.0374, 0.1409], ["O", 0.4724, 0.5158, 0.9874], ["O", 0.6467, 0.8131, 0.2156], ["O", 0.9722, 0.9311, 0.1897], ["O", 0.4373, 0.6939, 0.2339], ["O", 0.1019, 0.2117, 0.4735], ["Dy", 0.4642, 0.8868, 0.293], ["Dy", 0.6001, 0.9885, 0.5424], ["O", 0.1665, 0.5045, 0.5077], ["Dy", 0.3179, 0.1043, 0.0983], ["Ga", 0.414, 0.18, 0.3957], ["Ga", 0.8133, 0.2753, 0.2128], ["Ga", 0.6015, 0.66, 0.2513], ["O", 0.8434, 0.3587, 0.352], ["O", 0.2592, 0.0639, 0.6652], ["O", 0.9052, 0.3211, 0.5988], ["O", 0.9271, 0.5557, 0.5268]]}, "structure_after_r2scan": {"lattice_angstrom": [[11.326, -0.109, 0.06], [-0.109, 11.331, -0.231], [0.06, -0.231, 11.14]], "sites_fractional": [["Dy", 0.0627, 0.7993, 0.3092], ["Dy", 0.7417, 0.8056, 0.773], ["Dy", 0.8041, 0.7022, 0.4973], ["Ga", 0.0804, 0.6762, 0.0386], ["Dy", 0.49, 0.3618, 0.1071], ["O", 0.1854, 0.1914, 0.2036], ["O", 0.0825, 0.8125, 0.9538], ["Dy", 0.0494, 0.1041, 0.3104], ["O", 0.9459, 0.1899, 0.165], ["O", 0.1787, 0.7405, 0.4534], ["O", 0.3488, 0.264, 0.011], ["O", 0.8525, 0.3944, 0.102], ["O", 0.3011, 0.0369, 0.9063], ["Dy", 0.2598, 0.9182, 0.5197], ["O", 0.9195, 0.804, 0.6449], ["O", 0.1778, 0.7109, 0.1768], ["O", 0.9756, 0.5541, 0.7625], ["O", 0.923, 0.6355, 0.0712], ["Ga", 0.7708, 0.615, 0.006], ["O", 0.3358, 0.0285, 0.3682], ["Ga", 0.9734, 0.1898, 0.9983], ["O", 0.0676, 0.474, 0.2736], ["Dy", 0.7887, 0.9311, 0.2941], ["O", 0.751, 0.8856, 0.4854], ["Dy", 0.5221, 0.6841, 0.5537], ["O", 0.6579, 0.2609, 0.1882], ["Dy", 0.1415, 0.961, 0.8177], ["Dy", 0.1002, 0.4448, 0.8385], ["O", 0.8345, 0.8802, 0.9452], ["O", 0.4456, 0.8505, 0.4787], ["O", 0.7016, 0.6341, 0.6596], ["O", 0.0838, 0.3036, 0.9657], ["O", 0.4472, 0.2021, 0.2369], ["Ga", 0.7615, 0.3523, 0.9744], ["O", 0.3974, 0.5585, 0.4729], ["Dy", 0.6789, 0.1545, 0.809], ["Dy", 0.5616, 0.4906, 0.8256], ["Ga", 0.1324, 0.175, 0.6259], ["O", 0.695, 0.5633, 0.1487], ["O", 0.3818, 0.7658, 0.9192], ["Dy", 0.1686, 0.3676, 0.1337], ["O", 0.6035, 0.0102, 0.3407], ["O", 0.2113, 0.5799, 0.7441], ["O", 0.6598, 0.3323, 0.6688], ["O", 0.4335, 0.3597, 0.7454], ["Dy", 0.0184, 0.39, 0.4558], ["Dy", 0.4452, 0.9307, 0.8145], ["Dy", 0.8214, 0.4777, 0.6835], ["O", 0.7504, 0.0838, 0.6375], ["O", 0.2658, 0.8286, 0.7081], ["Dy", 0.8807, 0.5349, 0.2434], ["O", 0.0745, 0.9542, 0.4377], ["O", 0.6225, 0.9809, 0.8708], ["Dy", 0.3471, 0.6302, 0.0665], ["O", 0.4943, 0.1215, 0.7235], ["O", 0.6459, 0.6336, 0.4023], ["O", 0.7615, 0.4897, 0.8867], ["O", 0.6716, 0.7101, 0.9271], ["O", 0.4442, 0.602, 0.7148], ["Dy", 0.6571, 0.8936, 0.0346], ["Dy", 0.3191, 0.4551, 0.6128], ["Ga", 0.5091, 0.2622, 0.6237], ["O", 0.8386, 0.2199, 0.9112], ["O", 0.043, 0.0475, 0.969], ["O", 0.4861, 0.9917, 0.1159], ["O", 0.5652, 0.1786, 0.4853], ["Dy", 0.7638, 0.2351, 0.501], ["Ga", 0.968, 0.9147, 0.0272], ["Dy", 0.0727, 0.6535, 0.6208], ["Ga", 0.3229, 0.6933, 0.7819], ["O", 0.6073, 0.3094, 0.9393], ["O", 0.1708, 0.5451, 0.9969], ["O", 0.5705, 0.8461, 0.6813], ["O", 0.3286, 0.4668, 0.1899], ["O", 0.187, 0.3088, 0.717], ["O", 0.8895, 0.7256, 0.322], ["O", 0.3723, 0.2828, 0.5191], ["O", 0.0288, 0.0702, 0.7027], ["O", 0.8654, 0.0925, 0.4015], ["Dy", 0.9145, 0.9878, 0.5684], ["Dy", 0.2587, 0.5808, 0.3509], ["Dy", 0.3286, 0.2112, 0.8147], ["Ga", 0.5947, 0.1083, 0.2047], ["O", 0.7337, 0.0352, 0.143], ["O", 0.4736, 0.513, 0.9904], ["O", 0.6461, 0.8101, 0.212], ["O", 0.9789, 0.9315, 0.1946], ["O", 0.4392, 0.6911, 0.2344], ["O", 0.0986, 0.2135, 0.4731], ["Dy", 0.4639, 0.8857, 0.2851], ["Dy", 0.5962, 0.9868, 0.5423], ["O", 0.163, 0.504, 0.512], ["Dy", 0.3204, 0.1032, 0.1027], ["Ga", 0.4124, 0.1765, 0.397], ["Ga", 0.8168, 0.2733, 0.2092], ["Ga", 0.6024, 0.6577, 0.2482], ["O", 0.8404, 0.3585, 0.3534], ["O", 0.2531, 0.0678, 0.6629], ["O", 0.9018, 0.3242, 0.5999], ["O", 0.9244, 0.5581, 0.521]]}, "run_times": ["r²SCAN and HSE06 on the channel's crystal in our DFT code (8 atoms): 8 s on 16 vCPUs (Intel Xeon).", "melt, quench and vibrations of the glass with PET-MAD, 6 runs (100 atoms): 1,215 to 1,821 s each on 4 vCPUs (AMD EPYC, Intel Xeon).", "r²SCAN relaxation of the glass in our DFT code, 6 runs (100 atoms): 254 to 564 s each on 16 vCPUs (AMD EPYC, Intel Xeon).", "levels of the glass in our DFT code, once with HSE06 and twice with dielectric-dependent PBE0, 6 runs (100 atoms): 234 to 419 s each on 16 vCPUs (AMD EPYC).", "melt and quench of the insulator on the channel with PET-MAD, 10 runs (280 atoms): 932 to 1,899 s each on 16 vCPUs (AMD EPYC).", "r²SCAN relaxation of the stack in our DFT code, 10 runs (376 atoms): 204 to 371 s each on 16 vCPUs (AMD EPYC)."]}